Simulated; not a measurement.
{"formula": "Ca3Rh4Sn13", "space_group": "Pm-3n", "property": "relaxed structure and formation energy", "method": {"name": "r²SCAN", "program": "dft", "known_error": "On alloys and other crystals with few anions or none in our tests, it missed measured formation enthalpies by 0.05 eV per atom and volumes by 1.5% on average. Its competing phases and elements may have used any of our builds. Put on one zero, their energies agreed within 0.13 meV per atom in nine of ten, but about one magnetic run in fifty ended in another state."}, "notes": ["A learned potential took the relaxation's first steps, and DFT finished it. No distortion of lower symmetry was looked for, except any that an order of spins or orbitals brings, so the crystal may be unstable against one.", "The values with spin–orbit coupling rest on a further run, with no atom moved. All the others leave it out.", "The hull is built from a list of measured and predicted phases of these elements, in the same method. Most of those were relaxed by a learned potential and then loosely by DFT, which in a few left the potential's cell as it was.", "In our tests the cohesive energies of 22 transition metals missed by 0.4 eV per atom on average, and a compound carries its elements' errors in proportion.", "The states at the Fermi level are averaged over about 0.1 eV.", "A label such as Sn1 counts that element's sites, in the structure's order.", "The formation energy is relative to fcc Ca, fcc Rh and grey Sn.", "Our list of phases has no other structure of this formula, so none was compared.", "r²SCAN puts grey tin, the reference for Sn, about 0.1 eV per atom too far below white tin, the metal (against the real difference in Mehl et al., arXiv:2010.07168). So a metal's formation energy can be about 0.1 eV too high for each Sn atom, as our fit to measured intermetallics also finds, with a wide scatter. That changes its energy above the hull only where elemental Sn is a competing phase."], "structure": {"cell": {"a": 9.75}, "sites": [["Ca", "6c", 0.25, 0, 0.5], ["Rh", "8e", 0.25, 0.25, 0.25], ["Sn", "2a", 0, 0, 0], ["Sn", "24k", 0, 0.1536, 0.3042]], "relaxed_in": "r²SCAN", "before_relaxation": {"source": "a calculated one from the Materials Project", "space_group": "Pm-3n", "cell": {"a": 9.76}, "sites": [["Ca", "6c", 0.25, 0, 0.5], ["Rh", "8e", 0.25, 0.25, 0.25], ["Sn", "2a", 0, 0, 0], ["Sn", "24k", 0, 0.1535, 0.3039]]}}, "values": {"formation_energy_eV_per_atom": -0.494, "energy_above_hull_meV_per_atom": 0, "cohesive_energy_eV_per_atom": 4.01, "band_gap_eV": 0.0, "states_at_fermi_level_per_eV_per_atom": 0.48, "unenhanced_sommerfeld_coefficient_mJ_per_K2_per_mol_of_atoms": 1.12, "density_g_per_cm3": 7.44, "volume_Å3_per_atom": 23.17, "magnetic_order": "none", "formation_energy_with_spin_orbit_eV_per_atom": -0.492, "band_gap_with_spin_orbit_eV": 0.0, "states_at_fermi_level_with_spin_orbit_per_eV_per_atom": 0.48, "dimensions_of_bonding": 3, "is_polar": false, "nearest_neighbours_Å": {"Rh–Sn": 2.67, "Sn–Sn": 3.0, "Ca–Sn": 3.42}, "neighbours": {"Ca": "12 Sn (4 at 3.42 and 8 at 3.44 Å) and 4 Rh at 3.45 Å", "Rh": "6 Sn at 2.67 Å and 3 Ca at 3.45 Å", "Sn1": "12 Sn at 3.32 Å [icosahedron]", "Sn2": "2 Rh at 2.67 Å (132° apart), 4 Sn (1 at 3.00, 2 at 3.29 and 1 at 3.32 Å) and 3 Ca (1 at 3.42 and 2 at 3.44 Å)"}, "lowest_mixture_of_other_formulas": [{"formula": "CaRh4Sn6", "space_group": "I-42m", "share_of_atoms": 0.55, "formation_energy_eV_per_atom": -0.597, "structure_is_from": "OQMD"}, {"formula": "CaSn2", "space_group": "R-3m", "share_of_atoms": 0.3, "formation_energy_eV_per_atom": -0.548, "structure_is_by_analogy": true}, {"formula": "Sn", "share_of_atoms": 0.15}], "energy_above_that_mixture_meV_per_atom": -1}, "measured": ["The measured superconducting critical temperature is 8 K, by magnetic susceptibility, on a single crystal (Luo et al., arXiv:1805.02820, 2018).", "Measured: band gap 0 eV (ternary stannide, a metal, no gap)."], "notes_on_the_results": {"notes": ["The relaxed crystal is itself among the listed phases, one from the Materials Project, and the Materials Project or the COD lists a sample in its space group.", "No moments survive from a start with parallel spins."]}, "run_times": {"relaxation_and_ground_state": ["The learned potential PET-MAD, first guess at the structure, which DFT may not use (40 atoms): 11 s on 4 vCPUs (Intel Xeon).", "r²SCAN single point, 3 runs (40 atoms): from 11 s (54 k-points, light settings) to 19 s (54 k-points, spin-polarised, light settings) on 16 vCPUs (AMD EPYC), summing to 49 s.", "r²SCAN relaxation, 2 runs (40 atoms): 26 s (54 k-points, 5 steps) and 50 s (5×5×5 k-mesh, 3 steps) on 16 vCPUs (AMD EPYC).", "r²SCAN single point with band energies, 2 runs (40 atoms, 54 k-points, bands at 19 k-points): 28 to 30 s each on 16 vCPUs (AMD EPYC).", "r²SCAN single point with density of states (40 atoms, 3×3×3 k-mesh, 6×6×6 k-mesh for the density of states): 21 s on 16 vCPUs (AMD EPYC).", "r²SCAN+SOC single point with density of states (40 atoms, 3×3×3 k-mesh, 6×6×6 k-mesh for the density of states): 1.7 min on 16 vCPUs (AMD EPYC).", "Together these used 83 vCPU-minutes."]}}